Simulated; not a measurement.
{"formula": "Nb6AlSn", "space_group": "Amm2", "property": "Mössbauer parameters", "of": {"nucleus": "119Sn"}, "method": {"name": "r²SCAN", "program": "dft", "known_error": "In our tests its isomer shifts missed 27 measured ones by 0.12 mm/s on average, and its splittings were typically a quarter off, and too large for tin(II)."}, "notes": ["The parameters are for atoms at rest. Velocities are for the γ ray of 23.87 keV. The splitting has the sign of eQVzz, for the excited level's tabulated quadrupole moment Q of −132 mb (Stone, IAEA, INDC(NDS)-0833, 2021).", "The isomer shift is against CaSnO₃ or SnO₂, from the density at the nucleus by a straight line that is fitted to the measured shifts of 27 sites. How well it ranks similar crystals hasn't been tested.", "Spin–orbit coupling is left out, which can move the gradients at and beside Sn. In our tests it moved some heavy elements' by next to nothing, and Bi's in Bi₂Se₃ by over half."], "values": {"sites": {"Sn": {"isomer_shift_mm_per_s": 1.45, "quadrupole_splitting_mm_per_s": 0.08, "Vzz_1e21_V_per_m2": -0.91, "asymmetry": 0.1, "Vzz_axis": "along a"}}}, "structure": {"cell": {"a": 4.77, "b": 6.268, "c": 9.702}, "sites": [["Nb", "2a", 0, 0, 0], ["Nb", "2b", 0.5, 0, 0.265], ["Nb", "4d", 0, 0.2447, 0.2394], ["Nb", "4e", 0.5, 0.2387, 0.5269], ["Al", "2a", 0, 0, 0.4806], ["Sn", "2b", 0.5, 0, 0.7876]], "relaxed_in": "r²SCAN", "starting_structure": "a calculated one from the Alexandria database"}, "ground_state": {"method": "r²SCAN", "program": "dft", "energy_above_hull_meV_per_atom": 41, "magnetic_order": "none"}, "notes_on_the_results": {"notes": ["By Löwdin's projections, Sn's valence shell holds 1.19 s and 3.02 p electrons, of which the p orbital along the axis of Vzz holds 1.03 electrons, and the two across it 1.00 each on average. These counts move charge from anions to cations, so they compare only between sites with like neighbours, and to about 0.03 electron. In our tests an imbalance of under 0.2 electron followed the gradient poorly. In a few test crystals an s electron was worth about +3.6 mm/s of shift, and a p electron −0.4.", "The remaining notes are on the crystal's structure and ground state.", "Another structure of this formula, one from the Materials Project in space group Pm-3, lies 18 meV per atom below the crystal."]}, "run_times": {"this_property": ["r²SCAN single point with electric field gradients, 2 runs (8 atoms): 27 s (1,408 k-points) and 29 s (2,592 k-points) on 16 vCPUs (Intel Xeon).", "r²SCAN single point (8 atoms, 672 k-points): 53 s on 4 vCPUs (Intel Xeon).", "Together these used 18 vCPU-minutes."]}}